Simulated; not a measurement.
{"formula": "Li8PtO6", "space_group": "R-3", "property": "Seebeck coefficient against doping and temperature", "of": {"carriers": "electrons"}, "method": {"name": "Boltzmann equation at a constant relaxation time, on HSE06's bands with spin–orbit coupling, as our own script fitted them to its levels and r²SCAN's", "program": "The DFT code and BoltzTraP2 26.3.1", "known_error": "In our only tests with gaps over 1 eV in r²SCAN, on three oxides and TiCoSb, whose gaps reach 2.2 eV, it fell short of all 14 measured coefficients, typically by a third."}, "notes": ["BoltzTraP2 interpolated the bands from 118 k-points that symmetry leaves distinct, and misses further points near the edges by about 1 meV.", "Each mass is that of one parabolic band with as many electrons and the same conductivity or Seebeck coefficient.", "The values without an axis are for grains of all orientations side by side.", "While one sign of carrier conducts, the coefficient depends on how the relaxation time changes with energy, and not on its length. The second set of values has scattering in proportion to the density of states, which in doped crystals missed measurements by more, nearly always falling short, and sometimes had the wrong sign.", "Doping only moves the Fermi level in the static crystal's bands, which is crude at 10²¹ per cm³. Phonon drag and polarons are left out, and whether the crystal can be so doped or so heated isn't calculated.", "The remaining notes are on the crystal's structure and ground state.", "In our tests on compounds of Rh, Ir, Pd, Pt or Au with oxygen or a halogen, the gap in r²SCAN was typically 30 to 50% narrower than HSE06's, which may itself be too wide."], "caution": "Some of these results are doubtful; see the notes after them.", "values": {"net_doping_per_cm3": [1e+18, 1e+19, 1e+20, 1e+21], "seebeck_coefficient_microvolt_per_K": {"300 K": [-721, -522, -326, -144], "600 K": [-790, -592, -394, -198], "900 K": [-819, -621, -422, -223]}, "seebeck_coefficient_with_scattering_by_density_of_states_microvolt_per_K": {"300 K": [-662, -464, -269, -101], "600 K": [-753, -554, -357, -168], "900 K": [-793, -594, -396, -200]}, "seebeck_coefficient_by_axis_microvolt_per_K": {"a": {"300 K": [-723, -525, -329, -148], "600 K": [-795, -597, -399, -203], "900 K": [-824, -626, -427, -228]}, "c": {"300 K": [-716, -518, -321, -139], "600 K": [-782, -583, -385, -188], "900 K": [-809, -610, -412, -212]}}, "conductivity_over_relaxation_time_1e18_per_ohm_m_s": {"300 K": [0.0097, 0.097, 0.96, 8.8], "600 K": [0.0076, 0.076, 0.75, 7.1], "900 K": [0.006, 0.06, 0.59, 5.6]}, "conductivity_over_relaxation_time_by_axis_1e18_per_ohm_m_s": {"a": {"300 K": [0.009, 0.09, 0.9, 8.3], "600 K": [0.0073, 0.073, 0.73, 6.9], "900 K": [0.0059, 0.059, 0.58, 5.5]}, "c": {"300 K": [0.011, 0.11, 1.1, 9.7], "600 K": [0.0082, 0.082, 0.81, 7.5], "900 K": [0.0061, 0.061, 0.61, 5.6]}}, "fermi_level_above_the_conduction_band_bottom_eV": {"300 K": [-0.15, -0.09, -0.03, 0.04], "600 K": [-0.37, -0.25, -0.13, 0.0], "900 K": [-0.6, -0.42, -0.24, -0.05]}, "conductivity_mass_in_electron_masses": {"300 K": [2.9, 2.9, 2.9, 3.2], "600 K": [3.7, 3.7, 3.7, 4.0], "900 K": [4.7, 4.7, 4.8, 5.1]}, "seebeck_mass_in_electron_masses": {"300 K": [5.8, 5.8, 5.8, 5.8], "600 K": [5.0, 5.0, 5.0, 4.7], "900 K": [4.1, 4.1, 4.1, 3.9]}, "highest_power_factor_over_relaxation_time_1e10_W_per_m_K2_s": {"300 K": 18, "600 K": 28, "900 K": 28}, "doping_at_that_power_factor_per_cm3": {"300 K": 8e+20, "600 K": 1e+21, "900 K": 1e+21}, "seebeck_coefficient_at_that_power_factor_microvolt_per_K": {"300 K": -158, "600 K": -198, "900 K": -223}, "gap_of_these_bands_eV": 4.01}, "structure": {"cell": {"a": 5.391, "c": 14.95}, "sites": [["Li", "6c", 0, 0, 0.3424], ["Li", "18f", 0.0172, 0.3158, 0.2158], ["Pt", "3a", 0, 0, 0], ["O", "18f", 0.0122, 0.3168, 0.0803]], "relaxed_in": "r²SCAN", "starting_structure": "a calculated one from the Materials Project"}, "ground_state": {"method": "r²SCAN", "program": "dft", "energy_above_hull_meV_per_atom": 0, "magnetic_order": "none"}, "notes_on_the_results": {"notes": ["The bands are r²SCAN's, corrected by a fit to HSE06's own levels at 44 k-points. Near the edges the fit misses a point that is left out of it by about 1 meV, on average.", "The bands have a gap of 4.01 eV, against a gap of 2.64 eV in r²SCAN with spin–orbit coupling.", "Within 0.3 eV of their bottom, the conduction bands have minima at the zone-boundary point k = (0, 0.5, 1) (3 valleys) and at a point near k = (0.15, 0.45, 0.13) (6 valleys, 0.29 eV higher). Here k is in the reciprocal axes of the conventional cell. Valleys with a barrier of under 15 meV between them count as one.", "The highest power factor is sought among the dopings of 10¹⁷ to 10²¹ per cm³ that give the coefficient the carriers' own sign, and leave the Fermi level within 0.5 eV of the gap. At 600 and 900 K it is still rising at one of those limits."]}, "run_times": {"this_property": ["r²SCAN+SOC single point with band energies, 4 runs (15 atoms, 81 k-points): from 7 s (bands at 11 k-points) to 12 s (bands at 71 k-points) on 16 vCPUs (AMD EPYC), summing to 40 s.", "Gaussian-process model of a hybrid's correction to the bands, 3 runs: 1 s each on 4 vCPUs (Intel Xeon), summing to 3 s.", "HSE06+SOC single point with band energies, 2 runs (15 atoms, 50 k-points, light settings): 66 s (bands at 15 k-points) and 80 s (bands at 19 k-points) on 16 vCPUs (AMD EPYC).", "BoltzTraP2, band interpolation and Boltzmann transport (15 atoms, 5 bands, 118 irreducible k-points): 5 s on 4 vCPUs (Intel Xeon).", "BoltzTraP2, band interpolation and search for valleys (15 atoms, 5 bands, 118 irreducible k-points): 2 s on 4 vCPUs (Intel Xeon).", "Together these used 50 vCPU-minutes."]}}